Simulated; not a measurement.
{"formula": "Ac3NpP2N8", "space_group": "P-3m1", "property": "electric field gradients and quadrupole couplings", "method": {"name": "r²SCAN", "program": "dft", "known_error": "In our tests on 74 crystals, none a known magnet or with a U, 83 quadrupole couplings lay typically 10% from the measured ones, but small ones can be far off, and in four salts with nearly degenerate d orbitals Fe's Mössbauer splittings were mostly 1.6 to 3 times too large."}, "notes": ["The gradients are for atoms at rest. Vzz is the tensor's principal value of largest size. A coupling is the size of eQVzz/h, for the isotope's tabulated quadrupole moment Q (Stone, IAEA, INDC(NDS)-0833, 2021). A site's number counts its element's sites in the structure's order.", "Spin–orbit coupling is left out, which can move the gradients at and beside Np. In our tests it moved some heavy elements' by next to nothing, and Bi's in Bi₂Se₃ by over half.", "We haven't compared a gradient at Ac1 and Ac2 with measurement, so the known error doesn't cover it.", "The gradients are those of the magnetic state, whose order, uneven filling of the orbitals or slight distortion can give a site a gradient or an asymmetry that the structure's symmetry forbids. Where it makes a site's atoms differ, the largest is given. An NQR line leaves out the hyperfine field of that order, which would split it.", "The remaining notes are on the crystal's structure and ground state.", "A partly filled 5f shell has several states in r²SCAN, and a calculation can end in one that is up to 0.1 eV per atom above the lowest, with another gap and another ranking of the magnetic orders.", "The ground state's moments on neptunium are the spins alone, without the orbital moments that spin–orbit coupling brings. The real moments on neptunium, and their order, may be quite different, or they may vanish.", "r²SCAN puts the filled 5f levels of neptunium too high and the empty ones too low, so the real gap may be much wider than r²SCAN's.", "The ground state's two gaps alone don't show whether spin–orbit coupling has inverted the bands.", "With spin–orbit coupling a gap in r²SCAN is usually too narrow, unless the bands are inverted, so it needn't be nearer the real one than the gap without.", "r²SCAN can choose the wrong magnetic order, or give one to a crystal that really has none."], "caution": "The crystal's structure or ground state is in some doubt; see the notes after the results.", "structure": {"cell": {"a": 5.711, "c": 7.28}, "sites": [["Ac", "1a", 0, 0, 0], ["Ac", "2d", "1/3", "2/3", 0.321], ["Np", "1b", 0, 0, 0.5], ["P", "2d", "1/3", "2/3", 0.7792], ["N", "2d", "1/3", "2/3", 0.9974], ["N", "6i", 0.1782, 0.8218, 0.6875]], "relaxed_in": "r²SCAN", "starting_structure": "a calculated one from the Alexandria database"}, "values": {"sites": {"Ac1": {"Vzz_1e21_V_per_m2": -33.1, "asymmetry": 0.0}, "Ac2": {"Vzz_1e21_V_per_m2": -5.64, "asymmetry": 0.0}, "Np": {"Vzz_1e21_V_per_m2": null}, "P": {"Vzz_1e21_V_per_m2": -4.32, "asymmetry": 0.0}, "N1": {"Vzz_1e21_V_per_m2": 1.36, "asymmetry": 0.0, "Vzz_axis": "along c (towards a neighbouring P)", "isotope": "14N", "quadrupole_coupling_size_MHz": 0.671, "highest_NQR_line_MHz": 0.503}, "N2": {"Vzz_1e21_V_per_m2": 1.9, "asymmetry": 0.3, "Vzz_axis": "towards a neighbouring P", "isotope": "14N", "quadrupole_coupling_size_MHz": 0.94, "highest_NQR_line_MHz": 0.776}}}, "ground_state": {"method": "r²SCAN", "program": "dft", "energy_above_hull_meV_per_atom": 0, "magnetic_order": "antiferromagnetic", "kind_of_order_is_decided_in_this_method": false}, "notes_on_the_results": {"notes": ["In 10²¹ V/m², Vzz comes out as −2.77 (asymmetry 0.00) at Np. That isn't given as a value, since the f shell may be partly filled, and this calculation can't be relied on for which of its orbitals are filled.", "By Löwdin's projections, N1's p orbital along the axis of Vzz holds 1.34 electrons, and the two across it 1.47 each on average; N2's p orbital along the axis of Vzz holds 1.31 electrons, and the two across it 1.45 each on average. These counts move charge from anions to cations, so they compare only between sites with like neighbours, and to about 0.03 electron. In our tests an imbalance of under 0.2 electron followed the gradient poorly.", "The remaining notes are on the crystal's structure and ground state.", "The magnetic order is undecided, since the lowest states are too close to rank with confidence.", "The gap depends on the order: in r²SCAN and on the same k-points, another state, with a net moment of 2.0 μB per formula unit, has a gap that is 0.08 eV narrower."]}, "run_times": {"this_property": ["r²SCAN single point with electric field gradients (28 atoms, 144 k-points, spin-polarised): 33 s on 16 vCPUs (Intel Xeon).", "r²SCAN single point (28 atoms, 144 k-points, spin-polarised): 48 s on 16 vCPUs (Intel Xeon).", "Together these used 22 vCPU-minutes."]}}